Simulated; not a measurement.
{"formula": "CaPd2", "space_group": "Fd-3m", "property": "optical response and colour of a metal", "method": {"name": "r²SCAN", "program": "dft", "known_error": "In our tests on 21 metals, its reflectance near 633 nm missed the measured one by 4 percentage points in the median, but by 19 to 28 in copper, TiN and AuAl₂, and in an earlier test by 38 in VN."}, "notes": ["The spectrum is that of independent particles, without local fields or spin–orbit coupling. The free electrons' damping isn't calculated, but taken as 0.1 eV. The transitions between bands are smeared by 0.1 eV, and their lifetimes, which would smooth peaks and dips, are left out.", "A reflectance is a flat surface's at normal incidence, and the colour is that of its mirror reflection in daylight. They and ε are means over polarisations. The film is free-standing and has that mean ε, and the sunlight is AM1.5G. The sphere is far smaller than the wavelength, and a value for a range is a mean over photon energy.", "The lowest plasmon is taken as the first energy at which ε₁ rises through zero with an ε₂ under 2, or under 5 if that zero is sharp. The strongest peak of energy loss can lie far higher. Over 8 eV ε₁ often grazes zero, so the plasmon can be many eV wide, and another zero could have counted. Its energy hasn't been tested against measurement."], "caution": "The crystal's structure or ground state is in some doubt; see the notes after the results.", "structure": {"origin_choice": 2, "cell": {"a": 7.669}, "sites": [["Ca", "8a", 0.125, 0.125, 0.125], ["Pd", "16d", 0.5, 0.5, 0.5]], "relaxed_in": "r²SCAN", "starting_structure": "a calculated one from the Materials Project"}, "values": {"unscreened_plasma_energy_of_free_electrons_eV": 3.81, "lowest_plasmon_eV": 8.83, "interband_onset_eV": null, "reflectance_percent": {"450 nm": 47, "550 nm": 57, "633 nm": 64, "650 nm": 65}, "permittivity_at_633_nm": {"ε1": -9.6, "ε2": 15}, "interband_ε2": {"0.5 eV": 30, "0.75 eV": 40, "1 eV": 37, "1.25 eV": 36, "1.5 eV": 34, "2 eV": 14, "3 eV": 10, "5 eV": 4.5}, "plasmonic_quality_−ε1/ε2_at_633_nm": 0.62, "colour_CIELAB": {"L*": 80, "a*": 1, "b*": 9, "C*": 9}, "sunlight_absorbed_by_an_opaque_piece_percent": 40, "daylight_through_a_10_nm_film_percent": 32, "absorption_of_a_small_sphere_in_water_um2_per_um3": {"400 to 700 nm": 22, "700 to 1350 nm": 4.3}, "mean_interband_ε2_from_800_to_2500_nm": 36}, "ground_state": {"method": "r²SCAN", "program": "dft", "energy_above_hull_meV_per_atom": 0, "magnetic_order": "none"}, "notes_on_the_results": {"notes": ["The mean ε₁ first rises through zero at 0.61 eV, but with an ε₂ of 39 that is too damped to count as a plasmon. The lowest zero that is sharp, or has little loss, is the plasmon at 8.83 eV.", "Up to 8 eV, the mean ε₂ of the transitions between bands has a local peak of 43 at 0.8 eV. It is already over 1 at 0.3 eV, the lowest energy that is looked at, so no onset is given. A clear window, in which it stays under 1 just above the plasmon, is looked for only where the plasmon lies under 5 eV.", "The absorption of a small sphere of it in water has no strong, clear peak between 0.5 and 5 eV, but rises to 99 μm² per μm³ by 5 eV. The sphere's plasmon needs ε₁ near −3.5 and a small ε₂.", "The remaining notes are on the crystal's structure and ground state.", "Learned potentials relaxed some other structures of this formula and put them higher, and DFT didn't calculate them, so one may still be lower."]}, "run_times": {"this_property": ["r²SCAN single point with independent-particle optics (6 atoms, 8×8×8 k-mesh, 64 empty bands): 1.8 min on 4 vCPUs (AMD EPYC)."]}}